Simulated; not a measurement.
{"formula": "Ba3SrNb2O9", "space_group": "P-3m1", "property": "Raman spectrum", "method": {"name": "harmonic modes at Γ, from force constants, Born charges and Raman tensors by perturbation theory in r²SCAN, with Placzek's formula for a powder's areas at 532 nm and 300 K, off resonance", "program": "The DFT code, with our own scripts for the modes, their symmetries and their areas", "known_error": "In our tests on 40 insulators, half of 110 measured Raman lines were met within 1.4%, and nine in ten within 7%; none of those crystals had an imaginary mode at Γ."}, "notes": ["Strongest means of largest area. Widths aren't calculated, and a narrow line may stand taller.", "Only a few kinds of bond are examined in naming a mode's motion, so it may also stretch others.", "The remaining notes are on the crystal's structure and ground state.", "A real form can lie above another if it is made at high pressure or temperature. DFT can also misrank two forms, as r²SCAN puts rutile above anatase, and hcp Co above bcc.", "In a wide-gap oxide of Ti, V, Nb, Ta, Mo or W, the gap in r²SCAN is typically 0 to 15% below the measured edge of absorption, by our tests."], "caution": "Some of these results are doubtful; see the notes after them.", "values": {"lines_allowed_by_symmetry": 9, "strongest_line_cm-1": null, "strongest_line_percent_of_area": null, "strongest_line_efficiency_1e-9_per_cm_per_sr": null, "total_efficiency_1e-9_per_cm_per_sr": null, "lines": [{"frequency_cm-1": 71, "symmetry": "Eg", "area_percent_of_strongest": null, "kinetic_energy_and_motion": "Ba 86%"}, {"frequency_cm-1": 76, "symmetry": "A1g", "area_percent_of_strongest": null, "kinetic_energy_and_motion": "Ba 96%"}, {"frequency_cm-1": 95, "symmetry": "Eg", "area_percent_of_strongest": null, "kinetic_energy_and_motion": "O 76%"}, {"frequency_cm-1": 237, "symmetry": "A1g", "area_percent_of_strongest": null, "kinetic_energy_and_motion": "Nb 75%, O 24%"}, {"frequency_cm-1": 265, "symmetry": "Eg", "area_percent_of_strongest": null, "kinetic_energy_and_motion": "O 57%, Nb 43%"}, {"frequency_cm-1": 327, "symmetry": "Eg", "area_percent_of_strongest": null, "kinetic_energy_and_motion": "O 68%, Nb 29%"}, {"frequency_cm-1": 384, "symmetry": "A1g", "area_percent_of_strongest": null, "kinetic_energy_and_motion": "O 81%, Nb 17%"}, {"frequency_cm-1": 639, "symmetry": "Eg", "area_percent_of_strongest": null, "kinetic_energy_and_motion": "O 91%; stretches Nb–O"}, {"frequency_cm-1": 830, "symmetry": "A1g", "area_percent_of_strongest": null, "kinetic_energy_and_motion": "O 94%; stretches Nb–O"}], "optical_modes_by_where_symmetry_allows_them": {"Raman": "4A1g + 5Eg", "infrared": "7A2u + 9Eu", "neither Raman nor infrared": "2A1u + A2g"}, "mean_electronic_permittivity": 4.23}, "structure": {"cell": {"a": 5.958, "c": 7.643}, "sites": [["Ba", "1a", 0, 0, 0], ["Ba", "2d", "1/3", "2/3", 0.2972], ["Sr", "1b", 0, 0, 0.5], ["Nb", "2d", "1/3", "2/3", 0.8322], ["O", "3e", 0.5, 0, 0], ["O", "6i", 0.1771, 0.8229, 0.7023]], "relaxed_in": "r²SCAN", "starting_structure": "a calculated one from the Materials Project"}, "ground_state": {"method": "r²SCAN", "program": "dft", "energy_above_hull_meV_per_atom": 8, "magnetic_order": "none"}, "notes_on_the_results": {"notes": ["By the unsettled areas, the line of largest area, at 76 cm⁻¹ and of symmetry A1g, has an efficiency of 336 × 10⁻⁹ per cm and steradian, and 34% of the area of all the lines. Together, they have 989 × 10⁻⁹ per cm and steradian.", "The line at 830 cm⁻¹ is 68% as strong as the strongest, so the calculation's error could make them change places.", "No strongest line or area counts as a value, since the structure is unstable as calculated.", "In the vibration at 76 cm⁻¹, with the largest move of an atom taken as 0.1 Å, the first-order changes of length include 0.00 to +0.08 Å for Ba–O (2.85 to 2.98 Å long, and changing most at 2.85).", "For the three strongest lines by the unsettled areas, the sites with at least 15% of the kinetic energy are: Ba2 (96%) in the A1g line at 76 cm⁻¹; O2 (94%) in the A1g line at 830 cm⁻¹; Ba2 (86%) in the Eg line at 71 cm⁻¹. An element's sites are numbered in the structure's order.", "An imaginary frequency means that in r²SCAN the crystal would distort along that vibration. Moving the atoms along the vibration at 88i cm⁻¹ would lower the space group to P321.", "An imaginary mode, A1u at 88i cm⁻¹, isn't Raman-active, and so isn't among the lines.", "Its harmonic spectrum, by frozen waves, has a mode of 103i cm⁻¹ at A, so the crystal may distort at 0 K, and all of this is for the undistorted structure.", "The remaining notes are on the crystal's structure and ground state.", "The crystal lies 8 meV per atom above another structure of this formula, a measured one (COD 2020161) in space group P6_3/m."]}, "run_times": {"this_property": ["r²SCAN DFPT Γ-point phonons, permittivity and Born charges with their ground state (15 atoms, 36 k-points, further k-points of its own for the field's response): 26 s on 16 vCPUs (AMD EPYC).", "r²SCAN DFPT Raman tensors and χ⁽²⁾ with their ground state (15 atoms, 18 k-points, 144-point k-mesh for the density and further k-points of its own for the field's response): 50 s on 16 vCPUs (AMD EPYC).", "Together these used 20 vCPU-minutes."]}}